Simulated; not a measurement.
{"formula": "K2Pt(CO3)2", "space_group": "C2/m", "property": "Bader charges", "method": {"name": "r²SCAN, with Bader's analysis of the density", "program": "our DFT code", "known_error": "In our tests on over 100 crystals, our DFT code's and VASP's mean charges of an element differed by 0.01 e in the median, and by about 0.3 e at most, in perchlorates, where our DFT code's match a calculation with all the electrons."}, "notes": ["Sites are numbered by element in the order of the structure's list, and are given only where an element's atoms differ by 0.05 e or more.", "A Bader charge is not an oxidation state: in a salt it's usually smaller, and in an alloy it also counts how the atoms share the space.", "Our own script averages the atoms' charges, and gives any maximum of the density on a bond between two like atoms of a non-metal or metalloid to those atoms.", "The values leave out spin–orbit coupling.", "The remaining notes are on the crystal's structure and ground state.", "In our tests on compounds of Rh, Ir, Pd, Pt or Au with oxygen or a halogen, the gap in r²SCAN was typically 30 to 50% narrower than HSE06's, which may itself be too wide."], "structure": {"cell": {"a": 11.438, "b": 5.02, "c": 6.089, "beta": 116.47}, "sites": [["K", "4i", 0.1956, 0, 0.7109], ["Pt", "2a", 0, 0, 0], ["C", "4i", 0.4976, 0, 0.7654], ["O", "4i", 0.3845, 0, 0.1826], ["O", "8j", 0.072, 0.281, 0.2672]], "relaxed_in": "r²SCAN", "starting_structure": "a calculated one from the Alexandria database"}, "values": {"mean_charges_e": {"K": 0.88, "Pt": 0.91, "C": 2.33, "O": -1.22}, "charges_of_unlike_sites_e": {"O1": -1.3, "O2": -1.18}, "mean_basin_volumes_Å3": {"K": 19.5, "Pt": 21.7, "C": 3.0, "O": 14.8}}, "ground_state": {"method": "r²SCAN", "program": "our DFT code", "energy_above_hull_meV_per_atom": 22, "magnetic_order": "none"}, "run_times": {"this_property": ["Our DFT code, r²SCAN single point with Bader charges (11 atoms, 240 k-points): 26 s on 4 vCPUs (Intel Xeon)."]}}